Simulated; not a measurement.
{"material": "amorphous Ta₀.₈Sc₀.₂O₂.₃ on GaN", "family": "amorphous insulators on GaN and silicon carbide", "design": {"channel": "GaN", "host": "Ta", "guest": "Sc", "share": 0.2, "nitrogen": 0}, "what": "one cell of amorphous Ta₀.₈Sc₀.₂O₂.₃", "formula": "Sc6Ta24O69", "method": "Quenched from the melt with the learned potential PET-MAD, which also gave the vibrations, and relaxed with its cell in r²SCAN (our DFT code). The gap with vibrations is from one snapshot, so its difference from the gap at rest is noisy. A gap is at Γ. It passes over one filled level for every 20 anions, and up to as many empty ones that are spread over fewer than ten atoms. The optical permittivity is from r²SCAN in VASP.", "check_against_measurements": {"summary": "Barriers for holes were compared with 18 photoemission values from three groups, mostly of simple oxides on GaN. A change of insulator within one group's values was 0.63 eV off, against 1.03 eV for predicting no change, but among the metal oxides alone it was hardly better than predicting no change. Barriers for electrons failed the same check (1.6 eV off, no better than no change), and oxynitrides, the interface's own dipole and the other properties are unchecked.", "properties": {"barrier for holes": {"bar": "missed, with an error in a change of 0.63 eV, where 0.5 was allowed and predicting no change gives 1.03", "least_change_taken_as_resolved": "0.65 eV"}}, "failed": {"barrier for electrons": "an error in a change of 1.63 eV, against a bar of 0.50 and 1.60 for predicting no change"}}, "known_limit": "Against 12 measured cases on GaN and SiC, ten of this method's conduction edges were within about 0.8 eV, as often high as low. MgO's was about 3 eV too low, and that of an oxide of Al and Ti 1.5 eV too high. So a change in the barrier for electrons between insulators was no better than predicting none.", "caveats": ["By our own rule, a cell is partly crystallised if its cations' strongest Bragg peak is over half a perfect crystal's. Glassy ones have 0.15 to 0.4 of it, and some lie between.", "The hybrid's gaps of these glasses can miss those of real films by about 2 eV either way. Silica's is 9.9 eV against a measured 8.9 (Afanas'ev and Stesmans, 2000), and MgO's barriers on GaN are 2.3 eV for holes and 0.1 for electrons, against a measured 1.2 and 2.8 (Supardan and colleagues, 2019)."], "quench_ps": 13.8, "partly_crystallised": false, "density_g_cm3": 6.545, "optical_permittivity_zz": 3.752, "gap_ev": {"r2scan": 3.907, "hse06": 4.968, "dielectric_dependent_pbe0": 5.889, "dielectric_dependent_pbe0_with_vibrations": 5.748}, "cations": {"Sc": {"anions_around": 5.667, "median_bond_angstrom": 2.093}, "Ta": {"anions_around": 5.667, "median_bond_angstrom": 1.965}}, "largest_force_left_ev_angstrom": 0.018, "structure_from_learned_potential": {"lattice_angstrom": [[11.386, 0.0, 0.0], [0.0, 11.386, 0.0], [0.0, 0.0, 11.386]], "sites_fractional": [["O", 0.2438, 0.6319, 0.6626], ["Ta", 0.012, 0.5538, 0.9273], ["O", 0.515, 0.4782, 0.2641], ["O", 0.7654, 0.8938, 0.6951], ["Ta", 0.6338, 0.7999, 0.7218], ["O", 0.3094, 0.0369, 0.7766], ["O", 0.5673, 0.6502, 0.6442], ["Ta", 0.9243, 0.418, 0.4491], ["O", 0.3443, 0.861, 0.2715], ["O", 0.681, 0.3441, 0.1246], ["Ta", 0.0861, 0.4284, 0.2432], ["O", 0.9312, 0.4858, 0.2958], ["O", 0.1761, 0.5391, 0.347], ["O", 0.4649, 0.1382, 0.6515], ["O", 0.3236, 0.9606, 0.5437], ["Ta", 0.37, 0.7996, 0.1202], ["Ta", 0.4622, 0.2084, 0.3231], ["Ta", 0.274, 0.5391, 0.0537], ["O", 0.5893, 0.2193, 0.4453], ["Ta", 0.0214, 0.8687, 0.8044], ["O", 0.8625, 0.5476, 0.0021], ["O", 0.5464, 0.4287, 0.6152], ["O", 0.4476, 0.2693, 0.1684], ["Sc", 0.0152, 0.1095, 0.2007], ["O", 0.1896, 0.8377, 0.8328], ["O", 0.4033, 0.0479, 0.9844], ["O", 0.4151, 0.5748, 0.7922], ["O", 0.9815, 0.9861, 0.675], ["O", 0.5997, 0.5657, 0.0615], ["O", 0.8052, 0.3065, 0.4217], ["O", 0.4024, 0.4514, 0.0086], ["O", 0.5574, 0.8906, 0.5955], ["Sc", 0.1834, 0.6456, 0.4865], ["O", 0.1789, 0.8098, 0.436], ["O", 0.1945, 0.1479, 0.0017], ["O", 0.0042, 0.7145, 0.8986], ["O", 0.9369, 0.1433, 0.0253], ["O", 0.7313, 0.1103, 0.6198], ["O", 0.342, 0.6973, 0.9782], ["O", 0.1356, 0.0289, 0.3092], ["Ta", 0.7389, 0.1589, 0.3563], ["Ta", 0.9014, 0.6861, 0.5814], ["Sc", 0.2892, 0.2061, 0.6702], ["O", 0.0883, 0.53, 0.0888], ["O", 0.6463, 0.7509, 0.8817], ["O", 0.966, 0.3225, 0.6117], ["Ta", 0.5339, 0.409, 0.1225], ["O", 0.3177, 0.379, 0.6593], ["Ta", 0.0535, 0.1981, 0.9223], ["Ta", 0.2992, 0.6958, 0.8075], ["O", 0.5659, 0.9559, 0.8134], ["O", 0.7475, 0.0039, 0.4139], ["O", 0.4065, 0.8133, 0.7516], ["O", 0.6192, 0.1459, 0.2465], ["O", 0.7952, 0.3131, 0.9207], ["O", 0.2481, 0.8921, 0.0558], ["O", 0.9348, 0.5068, 0.7793], ["Ta", 0.2473, 0.0041, 0.9298], ["Sc", 0.6111, 0.2364, 0.6153], ["O", 0.1721, 0.1588, 0.5523], ["O", 0.6901, 0.5255, 0.8326], ["O", 0.1443, 0.2057, 0.7667], ["Sc", 0.7553, 0.2019, 0.0594], ["O", 0.7143, 0.9995, 0.0645], ["O", 0.7711, 0.682, 0.6932], ["O", 0.8854, 0.9026, 0.8979], ["O", 0.3377, 0.6387, 0.181], ["Ta", 0.8723, 0.3473, 0.7877], ["O", 0.5112, 0.8644, 0.0752], ["O", 0.8488, 0.1591, 0.2341], ["O", 0.9342, 0.1867, 0.786], ["O", 0.063, 0.3471, 0.4015], ["O", 0.2557, 0.425, 0.1794], ["O", 0.6113, 0.1599, 0.9587], ["Ta", 0.6825, 0.5251, 0.6682], ["O", 0.8021, 0.5312, 0.5426], ["Ta", 0.8423, 0.8971, 0.0558], ["O", 0.0795, 0.0138, 0.882], ["Ta", 0.0284, 0.1658, 0.6271], ["O", 0.3609, 0.5759, 0.4845], ["O", 0.7813, 0.7483, 0.0784], ["O", 0.1911, 0.5649, 0.8973], ["O", 0.0654, 0.28, 0.1799], ["O", 0.0286, 0.3618, 0.9161], ["Ta", 0.2532, 0.9476, 0.3819], ["Ta", 0.4292, 0.9689, 0.6645], ["Ta", 0.8258, 0.9877, 0.5644], ["Ta", 0.561, 0.0082, 0.9696], ["O", 0.7382, 0.3534, 0.6854], ["Sc", 0.3496, 0.4875, 0.3287], ["O", 0.9586, 0.9385, 0.1554], ["O", 0.3754, 0.3255, 0.3952], ["O", 0.0151, 0.7559, 0.6757], ["O", 0.9355, 0.1037, 0.4994], ["O", 0.8643, 0.8169, 0.4967], ["Ta", 0.7155, 0.6248, 0.9738], ["O", 0.0109, 0.5808, 0.509], ["Ta", 0.398, 0.5152, 0.6365], ["O", 0.3755, 0.0762, 0.349]]}, "structure_after_r2scan": {"lattice_angstrom": [[11.924, -0.275, -0.201], [-0.275, 11.004, -0.026], [-0.201, -0.026, 11.062]], "sites_fractional": [["O", 0.2017, 0.6477, 0.6666], ["Ta", 0.0135, 0.5541, 0.9339], ["O", 0.5116, 0.4895, 0.2703], ["O", 0.7624, 0.9165, 0.669], ["Ta", 0.6451, 0.8087, 0.7111], ["O", 0.3127, 0.052, 0.7804], ["O", 0.5745, 0.6436, 0.6487], ["Ta", 0.9239, 0.4051, 0.4421], ["O", 0.3424, 0.8431, 0.2912], ["O", 0.6733, 0.3479, 0.1392], ["Ta", 0.0878, 0.4072, 0.2351], ["O", 0.9501, 0.4781, 0.2858], ["O", 0.1756, 0.4988, 0.3585], ["O", 0.4734, 0.1417, 0.6554], ["O", 0.3203, 0.9668, 0.5484], ["Ta", 0.3656, 0.8004, 0.1299], ["Ta", 0.4573, 0.2066, 0.3141], ["Ta", 0.2741, 0.5276, 0.0496], ["O", 0.5836, 0.2369, 0.4329], ["Ta", 0.0241, 0.8748, 0.8145], ["O", 0.8706, 0.5584, 0.0061], ["O", 0.5587, 0.4211, 0.6186], ["O", 0.4483, 0.2744, 0.1587], ["Sc", 0.0006, 0.1193, 0.2823], ["O", 0.1887, 0.8542, 0.8396], ["O", 0.4102, 0.0498, 0.9868], ["O", 0.3973, 0.5921, 0.7816], ["O", 0.9934, 0.99, 0.6746], ["O", 0.6159, 0.5761, 0.0619], ["O", 0.7949, 0.3151, 0.409], ["O", 0.4064, 0.46, 0.0107], ["O", 0.5425, 0.883, 0.5962], ["Sc", 0.1794, 0.6326, 0.4882], ["O", 0.1696, 0.7999, 0.4358], ["O", 0.2076, 0.1677, 0.0025], ["O", 0.0266, 0.7198, 0.9133], ["O", 0.9113, 0.1153, 0.0139], ["O", 0.7366, 0.1208, 0.5478], ["O", 0.3247, 0.6989, 0.9843], ["O", 0.1412, 0.0317, 0.3208], ["Ta", 0.7184, 0.152, 0.3547], ["Ta", 0.9065, 0.6798, 0.5719], ["Sc", 0.2896, 0.2067, 0.6768], ["O", 0.0907, 0.5236, 0.0944], ["O", 0.6675, 0.7603, 0.874], ["O", 0.9676, 0.3167, 0.599], ["Ta", 0.5388, 0.4227, 0.1257], ["O", 0.3381, 0.3798, 0.6643], ["Ta", 0.048, 0.194, 0.9607], ["Ta", 0.2753, 0.7009, 0.8059], ["O", 0.5658, 0.9532, 0.8139], ["O", 0.7549, 0.9809, 0.3762], ["O", 0.3807, 0.8244, 0.7575], ["O", 0.5979, 0.1219, 0.2462], ["O", 0.7997, 0.3164, 0.9233], ["O", 0.2568, 0.9058, 0.0713], ["O", 0.938, 0.5097, 0.7773], ["Ta", 0.2534, 0.0197, 0.9379], ["Sc", 0.6146, 0.2337, 0.6072], ["O", 0.1717, 0.1614, 0.5537], ["O", 0.7068, 0.5326, 0.8324], ["O", 0.143, 0.2118, 0.7709], ["Sc", 0.7497, 0.21, 0.062], ["O", 0.7107, 0.0029, 0.0643], ["O", 0.7711, 0.6915, 0.669], ["O", 0.8936, 0.8955, 0.8999], ["O", 0.3289, 0.628, 0.1885], ["Ta", 0.8796, 0.3396, 0.7901], ["O", 0.5043, 0.8646, 0.0873], ["O", 0.8278, 0.1685, 0.2355], ["O", 0.9394, 0.1833, 0.7902], ["O", 0.0342, 0.297, 0.3691], ["O", 0.2482, 0.4043, 0.1735], ["O", 0.607, 0.1675, 0.9602], ["Ta", 0.6958, 0.5212, 0.6671], ["O", 0.8111, 0.5213, 0.5376], ["Ta", 0.8534, 0.9364, 0.063], ["O", 0.0815, 0.0204, 0.9068], ["Ta", 0.0401, 0.1625, 0.6373], ["O", 0.3564, 0.5789, 0.4937], ["O", 0.795, 0.7727, 0.0814], ["O", 0.1866, 0.5515, 0.895], ["O", 0.0541, 0.2529, 0.1404], ["O", 0.0213, 0.3597, 0.92], ["Ta", 0.2514, 0.9412, 0.3877], ["Ta", 0.429, 0.969, 0.6725], ["Ta", 0.8348, 0.9809, 0.5247], ["Ta", 0.5597, 0.0085, 0.9767], ["O", 0.7459, 0.3468, 0.6842], ["Sc", 0.3472, 0.4814, 0.328], ["O", 0.9487, 0.9587, 0.1931], ["O", 0.3757, 0.3207, 0.3958], ["O", 0.002, 0.7552, 0.6846], ["O", 0.9515, 0.0911, 0.4739], ["O", 0.8781, 0.814, 0.479], ["Ta", 0.7334, 0.6414, 0.9817], ["O", 0.01, 0.5733, 0.5026], ["Ta", 0.4242, 0.5172, 0.6357], ["O", 0.37, 0.07, 0.3365]]}, "run_times": ["r²SCAN and HSE06 on the channel's crystal in our DFT code (4 atoms): 11 s on 16 vCPUs (Intel Xeon).", "melt, quench and vibrations of the glass with PET-MAD, 6 runs (99 atoms): 1,970 to 3,091 s each on 4 vCPUs (AMD EPYC).", "r²SCAN relaxation of the glass in our DFT code, 6 runs (99 atoms): 125 to 1,124 s each on 16 vCPUs (AMD EPYC, Intel Xeon).", "levels of the glass in our DFT code, once with HSE06 and twice with dielectric-dependent PBE0, 6 runs (99 atoms): 198 to 1,037 s each on 16 vCPUs (AMD EPYC, Intel Xeon).", "melt and quench of the insulator on the channel with PET-MAD, 10 runs (276 atoms): 581 to 1,950 s each on 16 vCPUs (AMD EPYC, Intel Xeon).", "r²SCAN relaxation of the stack in our DFT code, 10 runs (366 atoms): 359 to 1,039 s each on 16 vCPUs (AMD EPYC, Intel Xeon)."]}